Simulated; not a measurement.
{"formula": "InAlP2", "space_group": "I-42d", "property": "band gap", "method": {"name": "HSE06, without phonons or spin–orbit coupling, but for the values that name the coupling", "program": "dft", "known_error": "In our tests on 150 semiconductors to which it gave 1 to 4 eV, HSE06 missed the measured gap by 0.3 eV on average, and was up to about 1 eV too narrow in ionic ones."}, "structure": {"cell": {"a": 5.691, "c": 11.327}, "sites": [["In", "4a", 0, 0, 0], ["Al", "4b", 0, 0, 0.5], ["P", "8d", 0.2773, 0.25, 0.125]], "relaxed_in": "r²SCAN", "starting_structure": "a calculated one from the Alexandria database"}, "values": {"band_gap_eV": 2.35, "gap_type": "direct", "valence_top_at": "Γ", "conduction_bottom_at": "Γ", "least_direct_gap_eV": 2.35, "band_gap_with_spin_orbit_eV": 2.33}, "measured": ["Measured on In0.5Al0.5P (zincblende random alloy, F-43m): smallest direct gap 2.6 eV (film, low-temperature optical absorption).", "Measured on Al0.5In0.5P (alloy, F-43m): smallest direct gap 2.61 eV (film, 6e+17 carriers per cm³, p-type cladding layer in laser structure, photoreflectance)."], "ground_state": {"method": "r²SCAN", "program": "dft", "energy_above_hull_meV_per_atom": 0, "band_gap_eV": 2.0, "magnetic_order": "none"}, "notes_on_the_results": {"notes": ["The gap with spin–orbit coupling is HSE06's, less the 0.02 eV that the coupling takes from the gap in r²SCAN on this structure."]}, "run_times": {"this_property": ["HSE06 single point with band energies (8 atoms, 75 k-points, bands at 3 k-points): 48 s on 16 vCPUs (Intel Xeon).", "r²SCAN+SOC single point with band energies (8 atoms, 75 k-points, with a search for the band edges): 44 s on 16 vCPUs (Intel Xeon).", "Together these used 25 vCPU-minutes.", "Of these, the runs added for a study of the band edges with spin–orbit coupling used 12 vCPU-minutes."]}}